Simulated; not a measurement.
{"series": "Wet etching by H₃PO₄, with 3 further water molecules: SiF₂ in a ring of O and SiH₂", "what_changes": "the ring's size", "about": "These values are gathered from the members' own records, and the series may have further members that aren't given here. A pair of members is compared in the methods that have both. The methods disagree on it if two put it in opposite orders, each by more than any stated margin, and it's otherwise too close to tell if one is within that margin. Signs are counted likewise. A percentage is null where the mean size is within the margin. Agreement between methods doesn't show that they're right.", "quantities": [{"quantity": "the free energy of the whole reaction with the neutral reagent, between separate molecules with no explicit water at 25 °C, in kJ/mol", "methods_and_checks": ["Each cluster is a free molecule, whose name gives the bond that breaks after a dash, or as atoms 1 and 2 of its SMILES, and one step's rate isn't a film's etch rate. The functionals' values are def2-TZVPD single points by PySCF 2.15.1, in SMD water unless another continuum is named, on B3LYP-D4's structures, which a learned potential proposed, and with B3LYP-D4's vibrations. Any CCSD(T) is Psi4 1.11's DLPNO, with MP2's correction to the basis limit and ωB97M-V's solvation. The separate reactants are the cluster alone, and the etchant with its waters, each at 1 mol/L but for water, which is pure.", "Against eight measured equilibria, ωB97M-V's net reactions are 28 kJ/mol (109%) too favourable for the four in which HF replaces a borate's OH, and 6 (47%) off on average for the rest."], "members": [{"member": "SiF₂–O in the ring SiF₂O(SiH₂O)", "ωB97M-V": -92.2, "PBE0-D3(BJ)": -95.2, "r²SCAN-D4": -97.5, "LC-ωPBE-D3(BJ)": -95.1, "CCSD(T)": -95.0, "ωB97M-V in C-PCM": -93.4}, {"member": "SiF₂–O in the ring SiF₂O(SiH₂O)₂", "ωB97M-V": 13.8, "PBE0-D3(BJ)": 8.0, "r²SCAN-D4": 8.5, "LC-ωPBE-D3(BJ)": 9.5, "CCSD(T)": 15.5, "ωB97M-V in C-PCM": 16.4}, {"member": "SiF₂–O in the ring SiF₂O(SiH₂O)₃", "ωB97M-V": 35.2, "PBE0-D3(BJ)": 32.3, "r²SCAN-D4": 32.5, "LC-ωPBE-D3(BJ)": 32.2, "CCSD(T)": 40.0, "ωB97M-V in C-PCM": 38.2}, {"member": "SiF₂–O in the ring SiF₂O(SiH₂O)₄", "ωB97M-V": 40.5, "PBE0-D3(BJ)": 33.3, "r²SCAN-D4": 36.4, "LC-ωPBE-D3(BJ)": 34.7, "ωB97M-V in C-PCM": 44.5}], "agreement": {"margin": 4.0, "all methods": {"on_each_member's_sign": {"agree": 4, "disagree": 0}, "on_each_pair's_order": {"agree": 5, "disagree": 0, "too_close_to_tell": 1}}, "PBE0-D3(BJ) against ωB97M-V": {"on_each_member's_sign": {"agree": 4, "disagree": 0}, "on_each_pair's_order": {"agree": 5, "disagree": 0, "too_close_to_tell": 1}, "mean_difference": -4.73, "mean_absolute_difference_as_percent_of_the_mean_size": 10.4, "mean_absolute_difference_in_changes_between_members_as_percent_of_their_mean_size": 3.7}, "r²SCAN-D4 against ωB97M-V": {"on_each_member's_sign": {"agree": 4, "disagree": 0}, "on_each_pair's_order": {"agree": 5, "disagree": 0, "too_close_to_tell": 1}, "mean_difference": -4.35, "mean_absolute_difference_as_percent_of_the_mean_size": 9.6, "mean_absolute_difference_in_changes_between_members_as_percent_of_their_mean_size": 2.1}, "LC-ωPBE-D3(BJ) against ωB97M-V": {"on_each_member's_sign": {"agree": 4, "disagree": 0}, "on_each_pair's_order": {"agree": 5, "disagree": 0, "too_close_to_tell": 1}, "mean_difference": -4.0, "mean_absolute_difference_as_percent_of_the_mean_size": 8.8, "mean_absolute_difference_in_changes_between_members_as_percent_of_their_mean_size": 2.4}, "ωB97M-V in C-PCM against ωB97M-V": {"on_each_member's_sign": {"agree": 4, "disagree": 0}, "on_each_pair's_order": {"agree": 6, "disagree": 0}, "mean_difference": 2.1, "mean_absolute_difference_as_percent_of_the_mean_size": 5.9, "mean_absolute_difference_in_changes_between_members_as_percent_of_their_mean_size": 3.8}, "CCSD(T) against ωB97M-V": {"on_each_member's_sign": {"agree": 3, "disagree": 0}, "on_each_pair's_order": {"agree": 3, "disagree": 0}, "mean_difference": 1.23, "mean_absolute_difference_as_percent_of_the_mean_size": 6.6, "mean_absolute_difference_in_changes_between_members_as_percent_of_their_mean_size": 6.0}}}, {"quantity": "the free-energy barrier at 25 °C, in kJ/mol, as the largest rise from the separate reactants, their complex or an intermediate", "methods_and_checks": ["Each cluster is a free molecule, whose name gives the bond that breaks after a dash, or as atoms 1 and 2 of its SMILES, and one step's rate isn't a film's etch rate. The functionals' values are def2-TZVPD single points by PySCF 2.15.1, in SMD water unless another continuum is named, on B3LYP-D4's structures, which a learned potential proposed, and with B3LYP-D4's vibrations. Any CCSD(T) is Psi4 1.11's DLPNO, with MP2's correction to the basis limit and ωB97M-V's solvation. The separate reactants are the cluster alone, and the etchant with its waters, each at 1 mol/L but for water, which is pure. Every method's barrier is along the path whose top is the lowest found by ωB97M-V, though it may start from a minimum beside that path, and every method's highest free energy is on that same path, which needn't be the lowest by the other methods. These calculations missed their check against measurements. ωB97M-V's barriers are 13 kJ/mol (17%) off on average for molecules in water, and order 49 of 53 clearly different pairs rightly, but its differences are about as far off as the measured ones are large. Against films' etch rates it's 27 kJ/mol (30%) off for Si, Ge and their compounds, and 44 (54%) too low for metals' oxides. It orders only 24 of 35 clear pairs of films rightly, and wrongly makes nitride faster than silica in dilute HF, and Ge slower than Si in H₂O₂."], "members": [{"member": "SiF₂–O in the ring SiF₂O(SiH₂O)₂", "note": "Associative.", "ωB97M-V": 47.7, "ωB97M-V in C-PCM": 51.4}, {"member": "SiF₂–O in the ring SiF₂O(SiH₂O)₃", "note": "Associative.", "ωB97M-V": 58.1, "LC-ωPBE-D3(BJ)": 58.3, "ωB97M-V in C-PCM": 63.2}, {"member": "SiF₂–O in the ring SiF₂O(SiH₂O)₄", "note": "Associative.", "ωB97M-V": 49.5, "PBE0-D3(BJ)": 49.8, "r²SCAN-D4": 46.4, "LC-ωPBE-D3(BJ)": 47.5, "ωB97M-V in C-PCM": 55.5}]}, {"quantity": "the path's highest free energy above the separate reactants at 25 °C, in kJ/mol", "methods_and_checks": ["Each cluster is a free molecule, whose name gives the bond that breaks after a dash, or as atoms 1 and 2 of its SMILES, and one step's rate isn't a film's etch rate. The functionals' values are def2-TZVPD single points by PySCF 2.15.1, in SMD water unless another continuum is named, on B3LYP-D4's structures, which a learned potential proposed, and with B3LYP-D4's vibrations. Any CCSD(T) is Psi4 1.11's DLPNO, with MP2's correction to the basis limit and ωB97M-V's solvation. The separate reactants are the cluster alone, and the etchant with its waters, each at 1 mol/L but for water, which is pure. Every method's barrier is along the path whose top is the lowest found by ωB97M-V, though it may start from a minimum beside that path, and every method's highest free energy is on that same path, which needn't be the lowest by the other methods. These calculations missed their check against measurements. ωB97M-V's barriers are 13 kJ/mol (17%) off on average for molecules in water, and order 49 of 53 clearly different pairs rightly, but its differences are about as far off as the measured ones are large. Against films' etch rates it's 27 kJ/mol (30%) off for Si, Ge and their compounds, and 44 (54%) too low for metals' oxides. It orders only 24 of 35 clear pairs of films rightly, and wrongly makes nitride faster than silica in dilute HF, and Ge slower than Si in H₂O₂."], "members": [{"member": "SiF₂–O in the ring SiF₂O(SiH₂O)₂", "ωB97M-V": 47.7, "ωB97M-V in C-PCM": 51.4}, {"member": "SiF₂–O in the ring SiF₂O(SiH₂O)₃", "ωB97M-V": 58.1, "LC-ωPBE-D3(BJ)": 58.3, "ωB97M-V in C-PCM": 63.2}, {"member": "SiF₂–O in the ring SiF₂O(SiH₂O)₄", "ωB97M-V": 49.5, "PBE0-D3(BJ)": 49.8, "r²SCAN-D4": 46.4, "LC-ωPBE-D3(BJ)": 47.5, "ωB97M-V in C-PCM": 55.5}]}]}